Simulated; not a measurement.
{"formula": "Hf3N4", "space_group": "I-43d", "property": "point defect", "of": {"defect": "Zr on Hf's site"}, "method": {"name": "r²SCAN supercell at one k-point, searched from several starting structures in PBEsol, relaxed in VASP, given its energies by single points in our DFT code, corrected for its size, and set against HSE06's band edges", "program": "VASP 6.6.1 for the supercells' structures, with our DFT code for their energies, our DFT code for the band edges and the permittivity, and pydefect 0.10.1 for the correction", "known_error": "This sort of defect wasn't checked systematically, but donors' levels deeper than 0.1 eV were 0.4 eV from measured ones on average, and anion vacancies' 0.6 eV; formation energies were 0.5 eV off for Schottky and Frenkel pairs, nearly all in halides, and a like calculation of neutral oxygen vacancies was 0.8 eV off. All those tests but the oxygen vacancies' had VASP's energies for the supercells, and not our DFT code's. The cells weren't relaxed again in our DFT code, which would usually change the energies only slightly."}, "notes": ["Where Zr has a partly filled d or f shell, its levels are less sure, since r²SCAN misplaces such a shell.", "An electron that might trap itself beside it wasn't sought. Only the nearest neighbours are listed, so longer bonds may be left out.", "The remaining notes are on the crystal's structure and ground state.", "The measured crystal that matches it was made under high pressure, and may be only metastable at normal pressure.", "A real form can lie above another if it is made at high pressure or temperature. DFT can also misrank two forms, as r²SCAN puts rutile above anatase, and hcp Co above bcc.", "The gap in r²SCAN is typically 20 to 30% too narrow, by our tests.", "With spin–orbit coupling a gap in r²SCAN is usually too narrow, so it needn't be nearer the real one than the gap without."], "caution": "Some of these results are doubtful; see the notes after them.", "values": {"host_band_gap_eV": 1.95, "stable_charges": null, "transition_levels": null, "formation_energy_with_fermi_level_at_valence_band_top_eV": {"0": 0.58}, "formation_energy_with_fermi_level_in_mid_gap_eV": 0.58, "growth_for_these_energies": {"chemical_potentials_from_elements_at_0_K_eV": {"Zr": -4.65, "Hf": -4.17}, "in_equilibrium_with": ["solid Hf₄N₅ from Alexandria", "solid Hf₂ZrN₄ from Alexandria"]}}, "structure": {"cell": {"a": 6.708}, "sites": [["Hf", "12a", 0.375, 0, 0.25], ["N", "16c", 0.0649, 0.0649, 0.0649]], "relaxed_in": "r²SCAN", "starting_structure": "a measured one from the Crystallography Open Database"}, "ground_state": {"method": "r²SCAN", "program": "our DFT code", "energy_above_hull_meV_per_atom": 87, "magnetic_order": "none"}, "notes_on_the_results": {"notes": ["Charges from +2 to −2 were calculated, in a supercell of 56 atoms whose images lie 9.5 Å apart. There, at one mean-value k-point, away from Γ, VASP relaxed 15 defect structures with PBEsol, and then, with r²SCAN, the best at each charge that the defect held. A relaxation stops, often at its first step in the second functional, once it is predicted to gain under 4 meV more in the first or 8 meV in the second, and that gain is counted. One that runs out of steps may have up to 50 meV left. The size correction (after Kumagai and Oba) uses a static permittivity of 41.", "Aligned by the mean electrostatic potential, HSE06's valence-band top lies 0.41 eV below r²SCAN's, and its conduction-band bottom 0.18 eV above r²SCAN's, whose gap is 1.36 eV with the supercell's settings. These values leave out spin–orbit coupling, which narrows the ground state's gap by 0.11 eV. Unless it is said below, a deep level stays put while those edges move, so its depth changes by that edge's shift.", "The formation energies and levels are from single points in our DFT code with r²SCAN, at the same k-point, on the structures that VASP relaxed: the perfect cell's and the defect's at charges of +2, +1 and 0. The elements' energies are our DFT code's too, as the chemical potentials are. The structures, the spins and the orbitals that decide which states count are VASP's. So are r²SCAN's own gap and band edges above.", "At a charge of 0, it has 8 N at 2.21 to 2.47 Å, where Hf had 8 N at 2.19 to 2.46 Å.", "By these energies the crystal can't form from N₂ at 1000 K and 1 bar (−1.03 eV for N), so the growth that needs the least of that gas is taken, whether or not it is the best.", "With the Fermi level at the valence-band top, the formation energy is 2.01 eV at a charge of +2 and 3.91 eV at +1. By these runs those charges are never stable, and in a larger cell the defect may not keep them.", "With two or more holes, this defect may have a lower structure than the search found, since the atoms around it can then bond or move in more ways than were tried. So the values that this is likeliest to change aren't given, and the others are for the structures that were found.", "The remaining notes are on the crystal's structure and ground state.", "The crystal lies 87 meV per atom above another structure of this formula, one from OQMD in space group C2/m."]}, "run_times": {"this_property": ["Our DFT code, HSE06 single point with band energies (14 atoms, 5×5×5 k-mesh, bands at 1 k-point): 54 s on 16 vCPUs (AMD EPYC).", "Our DFT code, r²SCAN single point with band energies (14 atoms, 5×5×5 k-mesh, bands at 4 k-points): 10 s on 4 vCPUs (AMD EPYC).", "Our DFT code, r²SCAN DFPT Γ-point phonons, permittivity and Born charges with their ground state (14 atoms, 6×6×6 k-mesh, further k-points of its own for the field's response): 65 s on 16 vCPUs (AMD EPYC).", "pydefect, finite-size charge corrections, 15 runs: 2 to 3 s each on 4 vCPUs, summing to 37 s.", "Our DFT code, r²SCAN single point, 4 runs (56 atoms, 1 k-point): from 35 s to 89 s (spin-polarised, charged cell) on 4 vCPUs (Intel Xeon), summing to 3.4 min.", "Its runs, timed or not, include those on the perfect crystal, and any on an element, but not those behind its hull of competing phases."]}}